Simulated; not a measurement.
{"formula": "Ru3Se8", "space_group": "R-3", "property": "Bader charges", "method": {"name": "r²SCAN, with Bader's analysis of the density", "program": "our DFT code", "known_error": "In our tests on over 100 crystals, our DFT code's and VASP's mean charges of an element differed by 0.01 e in the median, and by about 0.3 e at most, in perchlorates, where our DFT code's match a calculation with all the electrons."}, "notes": ["A Bader charge is not an oxidation state: in a salt it's usually smaller, and in an alloy it also counts how the atoms share the space.", "Our own script averages the atoms' charges, and gives any maximum of the density on a bond between two like atoms of a non-metal or metalloid to those atoms.", "Electrons between the atoms, as in an electride, count as an atom's unless the density has a maximum there."], "caution": "The crystal's structure or ground state is in some doubt; see the notes after the results.", "values": {"mean_charges_e": {"Ru": 0.45, "Se": -0.17}, "mean_basin_volumes_Å3": {"Ru": 15.4, "Se": 21.4}}, "structure": {"cell": {"a": 8.59, "c": 10.222}, "sites": [["Ru", "9d", 0.5, 0, 0.5], ["Se", "6c", 0, 0, 0.121], ["Se", "18f", 0.014, 0.2665, 0.3705]], "relaxed_in": "r²SCAN", "starting_structure": "a calculated one, made by putting other elements into a structure from the Materials Project or the Crystallography Open Database and relaxing it with the learned potential PET-OMat"}, "ground_state": {"method": "r²SCAN", "program": "our DFT code", "energy_above_hull_meV_per_atom": 67, "magnetic_order": "antiferromagnetic", "kind_of_order_is_decided_in_this_method": false}, "notes_on_the_results": {"notes": ["The remaining notes are on the crystal's structure and ground state.", "The magnetic order is undecided, since the lowest states are too close to rank with confidence. DFT often gives a metal weak moments that the real one lacks, so this one's may not be real."]}, "run_times": {"this_property": ["Our DFT code, r²SCAN single point with Bader charges (22 atoms, 216 k-points, spin-polarised): 3.4 min on 16 vCPUs (AMD EPYC)."]}}